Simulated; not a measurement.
{"formula": "Sc5O7", "space_group": "C2/m", "property": "plasma frequency and Fermi velocity", "method": {"name": "r²SCAN", "program": "The DFT code and BoltzTraP2 26.3.1", "known_error": "In our tests on 28 metals, its plasma frequencies missed the measured ones by 13% in the median and were mostly too high, most of all in the magnets Fe and FeSn, at 1.7 and 2.6 times the measured."}, "notes": ["BoltzTraP2 interpolated the bands from 482 irreducible k-points. The sums over the Fermi surface are at 300 K, without spin–orbit coupling. The plasma frequency is Drude's, unscreened. All electrons are taken to have one mean free path λ, which isn't calculated. Correlations that make electrons heavier are left out."], "values": {"plasma_frequency_eV": 2.47, "rms_fermi_velocity_1e5_m_per_s": 4.68, "resistivity_times_mean_free_path_1e-16_ohm_m2": 38.4, "lowest_plasma_frequency_eV": 1.32, "highest_plasma_frequency_eV": 3.67, "resistivity_times_mean_free_path_along_best_axis_1e-16_ohm_m2": 18.2, "resistivity_times_mean_free_path_along_worst_axis_1e-16_ohm_m2": 114}, "structure": {"cell": {"a": 10.108, "b": 3, "c": 8.972, "beta": 105.46}, "sites": [["Sc", "2a", 0, 0, 0], ["Sc", "4i", 0.109, 0, 0.4169], ["Sc", "4i", 0.3025, 0, 0.189], ["O", "2d", 0, 0.5, 0.5], ["O", "4i", 0.0447, 0, 0.7872], ["O", "4i", 0.2604, 0, 0.6422], ["O", "4i", 0.3428, 0, 0.9473]], "relaxed_in": "r²SCAN", "starting_structure": "a calculated one from the Alexandria database"}, "ground_state": {"method": "r²SCAN", "program": "dft", "energy_above_hull_meV_per_atom": 57, "magnetic_order": "none"}, "notes_on_the_results": {"notes": ["The plasma frequency is 3.67 eV along b, 1.78 at 10° from [10−1] and 1.32 at 17° from [101], with a root mean square of 2.47. On their own k-mesh, these sums have 0.12 states per eV and atom at the Fermi level.", "The resistivity times λ is 18.2 × 10⁻¹⁶ Ω m² along b, 70.1 at 8° from [10−1] and 114 at 15° from [101], with a harmonic mean of 38.4."]}, "run_times": {"this_property": ["r²SCAN single point with band energies, 3 runs (12 atoms, 400 k-points): from 10 s (bands at 180 k-points) to 19 s (bands at 482 k-points) on 16 vCPUs (AMD EPYC), summing to 42 s.", "BoltzTraP2, band interpolation and Boltzmann transport, 2 runs (12 atoms, 3 bands): 3 s (180 irreducible k-points) and 4 s (482 irreducible k-points) on 4 vCPUs (AMD EPYC).", "Together these used 12 vCPU-minutes."]}}